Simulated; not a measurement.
{"formula": "YIr", "space_group": "Pm-3m", "property": "magnetic moments under pressure", "method": {"name": "r²SCAN, from cells of slightly less and more volume with the shape and atoms relaxed, at 0 K", "program": "dft", "known_error": "In our tests of r²SCAN on three strongly magnetic metals, the net moment's fall with pressure was within 12% of the measured one in two of them, but three times too small in YFe₂, and in 29 crystals whose d ln m/d ln V was 1 or more, another meta-GGA found no magnetic order in half, and typically differed by a factor of two in the rest."}, "notes": ["The values leave out spin–orbit coupling."], "caution": "The crystal's structure or ground state is in some doubt; see the notes after the results.", "structure": {"cell": {"a": 3.417}, "sites": [["Y", "1a", 0, 0, 0], ["Ir", "1b", 0.5, 0.5, 0.5]], "relaxed_in": "r²SCAN", "starting_structure": "a measured one from the Crystallography Open Database"}, "values": {"log_moment_slope_with_log_volume": 4.76, "hydrostatic_bulk_modulus_GPa": 138}, "ground_state": {"method": "r²SCAN", "program": "dft", "energy_above_hull_meV_per_atom": 0, "magnetic_order": "antiferromagnetic", "kind_of_order_is_decided_in_this_method": false}, "notes_on_the_results": {"notes": ["With 2% less and more volume (steps of 0.02 in ln V), and the shape and atoms relaxed, in the same magnetic order, the pressure changes by +2.88 and −2.64 GPa, which is a bulk modulus of 138 GPa.", "The integral of the spin density's size, which is 0.14 μB per atom, changes by −9.67% when squeezed and by +9.36% when stretched, so d ln m/d ln V is 4.76.", "The remaining notes are on the crystal's structure and ground state.", "The magnetic order is undecided, since the lowest states are too close to rank with confidence. DFT often gives a metal weak moments that the real one lacks, so this one's may not be real.", "In its magnetic order, a distortion strains the crystal by up to 0.9%, which is averaged out in the structure that is given."]}, "run_times": {"this_property": ["r²SCAN relaxation in a fixed cell, 7 runs (4 atoms, 2,700 k-points, spin-polarised, 1 step): 12 to 33 s each on 16 vCPUs, summing to 2.5 min."]}}